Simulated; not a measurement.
{"guest": "Sn", "face": "PtSi(011)", "about": "Sn in place of Pt, from the face inwards. That bears on whether it gathers at the face of a growing film of PtSi, or is buried in it. The face was cut from the crystal with a = 5.66, b = 3.63, c = 5.97 Å, with Si outermost.", "method": "Plane-wave PAW DFT in VASP 6.6.1, with its usual datasets at 450 eV. rev-vdW-DF2 made the structures, from the proposals of the learned potential PET-MAD. RPBE, BEEF-vdW and r²SCAN+rVV10 are single points on those, with all lengths scaled to each one's own lattice. The face is an ideal one, in a small cell with no other defect, and energies are electronic unless they say otherwise. The slab is Pt32Si32, 11.3 Å thick with its lowest 20 atoms held, in a cell of 0.79 nm² by 24.9 Å. Its k-mesh is 3×3 for structures and 4×4 shifted for energies, which are extrapolated from a Gaussian smearing of 0.2 eV, and have a dipole correction. The slab's runs have no spin, and each state was tested for a magnet from one start in rev-vdW-DF2. As the clean slab relaxed, an atom moved by 0.34 Å from the ideal cut. Against rev-vdW-DF2's, lengths are +0.7% in RPBE, +0.5% in BEEF-vdW, -0.5% in r²SCAN+rVV10. The guest is counted from solid α-Sn, and the atom that it replaces from solid Pt, which needn't be in equilibrium with this compound.", "search": "One Pt atom was replaced in each of 2 of its planes. At each site, PET-MAD relaxed 32 starts up to 1.5 Å off the site, and DFT the lowest one or two that stayed within 2.4 Å of it and left the other atoms on theirs. Any structure in which whole planes of the film had slid was set aside, even if lower, since these values are for the unfaulted film. The guest may be lower between the atoms, on top of the face, or where a neighbour has filled the site, none of which is sought here, and nor is any barrier.", "known_errors": ["Our check against measurements, mostly quoted ones, had only lone atoms in pure metals, with no halogen and only two on a lattice site. It added the interstitials' zero-point energies. For the deepest H's energy against the enthalpy of solution in the bulk, in 14 cases (H), rev-vdW-DF2 was off by a mean 0.11 eV (24% of their mean size), and by 21% in the changes between them, which met our mark. The first figure is 42% in RPBE, 52% in BEEF-vdW and 23% in r²SCAN+rVV10. For the face's state against the deepest, beside the enthalpy of segregation, in 15 cases (C, S, Si and H), rev-vdW-DF2 was off by a mean 0.29 eV (23% of their mean size), and by 56% in the changes between them, which missed our mark. The first figure is 25% in RPBE, 25% in BEEF-vdW and 30% in r²SCAN+rVV10. Those on a lattice site were off by 0.70 eV (50%) and 0.75 eV (79%), against measurements that we had marked beforehand as weak.", "In random samples, the differences between a case's states and tops moved by a mean 0.01 eV (1% of their mean size) and at most 0.10 eV, in 174 cases, with two more k-points each way in rev-vdW-DF2. Lone atoms' formation energies then moved by a mean 0.01 eV (1% of their mean size) and at most 0.14 eV, in 171 cases. The Bader charges' grid wasn't tested.", "Our DFT code, a second code with its own datasets, differed on the energies between states and tops by a mean 0.02 eV (1% of their mean size) and at most 0.14 eV, in 122 cases, and in r²SCAN+rVV10 by a mean 0.02 eV (1% of their mean size) and at most 0.15 eV, in 122 cases. It didn't repeat the formation energies.", "On lattice sites, a larger slab moved those differences in rev-vdW-DF2 by a mean 0.11 eV (13% of their mean size) and at most 0.53 eV, in 18 cases, and the formation energies by a mean 0.09 eV (5% of their mean size) and at most 0.59 eV, in 20 cases.", "Between the atoms, a larger slab moved those differences in rev-vdW-DF2 by a mean 0.08 eV (4% of their mean size) and at most 0.37 eV, in 9 cases, and the formation energies by a mean 0.05 eV (4% of their mean size) and at most 0.20 eV, in 9 cases.", "With three times the starts, on the same potential, 1 of 119 states and 1 of 15 tops were new or over 0.05 eV lower."], "sites": [{"site_under_the_outermost_atoms_Å": 1.0, "the_guest_lies": "beside or over the vacancy, rather than in it", "formation_energy_eV": {"rev-vdW-DF2": 1.03, "RPBE": 1.29, "BEEF-vdW": 1.13, "r²SCAN+rVV10": 1.29, "range": "0.26 eV, 22% of their mean size", "signs": "agree"}, "energy_over_that_at_4.0_Å_eV": {"rev-vdW-DF2": -2.7, "RPBE": -2.52, "BEEF-vdW": -2.62, "r²SCAN+rVV10": -2.84, "range": "0.32 eV, 12% of their mean size", "signs": "agree"}, "in_rev-vdW-DF2": {"move_off_the_site_Å": 1.92, "height_over_the_clean_face's_outermost_atoms_Å": 0.69, "nearest_neighbours_Å": {"Pt": [2.85, 3.06], "Si": [2.98, 3.02, 3.12, 3.23, 3.43]}, "bader_charge_e": 0.54, "largest_move_of_a_film_atom_Å": 0.47, "it_and_its_neighbours_Å": "Sn 0.00 0.00 0.69; Pt 1.93 0.89 -1.21; Si 0.46 -2.77 -0.31; Si -0.30 1.40 -1.96; Pt -2.44 0.75 -0.99; Si -2.62 -1.52 -0.06; Si 0.97 3.00 -0.03; Si 1.79 -1.41 -1.87"}}, {"site_under_the_outermost_atoms_Å": 4.0, "the_guest_lies": "in the site", "formation_energy_eV": {"rev-vdW-DF2": 3.73, "RPBE": 3.8, "BEEF-vdW": 3.75, "r²SCAN+rVV10": 4.14, "range": "0.41 eV, 11% of their mean size", "signs": "agree"}, "in_rev-vdW-DF2": {"move_off_the_site_Å": 0.34, "height_over_the_clean_face's_outermost_atoms_Å": -3.64, "nearest_neighbours_Å": {"Si": [2.63, 2.64, 2.73, 2.76, 2.84, 2.85], "Pt": [2.78, 2.89, 2.95, 3.06]}, "bader_charge_e": 0.56, "largest_move_of_a_film_atom_Å": 0.39, "it_and_its_neighbours_Å": "Sn 0.00 0.00 -3.64; Si 2.47 -0.41 -2.84; Si 0.09 2.56 -2.99; Si 0.90 0.71 -6.12; Si 0.99 -2.11 -5.12; Pt -1.30 -2.41 -4.11; Si -2.37 -0.45 -5.14; Si -0.91 -1.64 -1.49; Pt -2.20 1.83 -4.03; Pt -0.80 0.74 -0.90; Pt 2.29 1.97 -4.10"}}], "doubts": ["Some of these results are doubtful; see the notes after them."], "notes_on_the_results": {"doubts": ["The state at 4.0 Å isn't the lowest that was found. A structure with one of the film's atoms moved by over 1.5 Å lies 0.90 eV lower, in rev-vdW-DF2 on the structures' mesh, and such structures weren't sought for themselves."]}, "run_times": ["rev-vdW-DF2 single points on a crystal at several volumes in VASP, 3 runs (1 to 8 atoms): 353 to 790 s each on 16 vCPUs (AMD EPYC, Intel Xeon).", "RPBE single points on a crystal at several volumes in VASP, 3 runs (1 to 8 atoms): 21 to 208 s each on 16 vCPUs (AMD EPYC, Intel Xeon).", "BEEF-vdW single points on a crystal at several volumes in VASP, 3 runs (1 to 8 atoms): 406 to 862 s each on 16 vCPUs (AMD EPYC, Intel Xeon).", "r²SCAN+rVV10 single points on a crystal at several volumes in VASP, 3 runs (1 to 8 atoms): 132 to 845 s each on 16 vCPUs (AMD EPYC).", "a search with the learned potential PET-MAD, 3 runs (64 atoms): 73 to 103 s each on 16 vCPUs (AMD EPYC).", "rev-vdW-DF2 relaxation of a slab in VASP, with the learned potential PET-MAD choosing the steps, 5 runs (64 atoms): 741 to 951 s each on 16 vCPUs (AMD EPYC, Intel Xeon).", "rev-vdW-DF2 single point on a slab in VASP, with Bader's charges by critic2, 3 runs (64 atoms): 338 to 613 s each on 16 vCPUs (AMD EPYC, Intel Xeon).", "RPBE, BEEF-vdW and r²SCAN+rVV10 single points on a slab in VASP, 3 runs (64 atoms): 1,931 to 3,958 s each on 16 vCPUs (Intel Xeon).", "rev-vdW-DF2 test for spin in VASP, 3 runs (64 atoms): 1,245 to 10,587 s each on 16 vCPUs (AMD EPYC)."]}